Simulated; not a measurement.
{"film": "amorphous Ga₂O₃", "defect": "one H in an oxygen vacancy", "method": "Plane-wave PAW DFT in VASP 6.6.1, with the potentials In_d, Ga_d_GW, Zn, O and H, at 450 eV, in a periodic amorphous cell of about 72 metal atoms, made self-consistent at the one k-point (¼, ¼, ¼). Each run begins with a rough one in PBEsol, which in a charged cell gives a BRMIX warning, as it starts from neutral atoms. Every run is a single point at a structure that r²SCAN relaxed in our DFT code, in a cell that a learned potential had quenched. A defect's structure is a minimum from a search about one site. It needn't be the lowest there, nor its charge the stable one. The cell has one defect for about 100 O, and a uniform background cancels any charge. Its O are matched to the perfect film's by the least movement, which also names any vacant site, and a distance from the defect is from the nearest of that site and its H. r²SCAN and LAK are meta-GGAs, and HSE06 is a screened hybrid. A hyperfine coupling, as ESR or ENDOR sees it, is between the cell's one unpaired electron and a nucleus, with the atoms at rest, scalar relativity and no spin–orbit coupling. It has an isotropic (Fermi contact) part and a dipolar one, and its principal values include both. The core's polarisation is included for O, and left out for the metals. The nuclear g-factors are 5.586 for ¹H, −0.758 for ¹⁷O, 1.231 for ¹¹⁵In, 1.344 for ⁶⁹Ga and 0.350 for ⁶⁷Zn, from PySCF's table. An atom's spin is that within its own sphere, so the atoms' spins add up to less than one, and H's small sphere holds only about 37% of a neutral H atom's. The spread is the share of the atoms over which the spin lies, by the participation ratio of their spins' sizes. The pattern's standard deviation is that in field of all the ESR lines together, resolved splittings included, from the couplings of all the cell's In, Ga and H, taken as those isotopes, over all directions, at a g of 2 and in a much greater field. It isn't one line's width, and where one nucleus gives most of it, ESR may see separate lines. In, Ga and Zn count as bonded to O within 2.65, 2.35 and 2.5 Å, and to H within 2.45, 2.2 and 2.25, and H to O within 1.3.", "film's_making": "The film is modelled by 8 cubic, periodic and stoichiometric cells of 180 atoms, with no surface and no hydrogen of their own. A learned potential cooled each from a melt, at 10 K/ps from 1,900 to 700 K, at no pressure. r²SCAN relaxed the cells to zero pressure, though a cube keeps a shear stress of about 1 GPa, and aged them: it put a vacancy (neutral, and +2) or a proton at each O, or a hydride beside each metal atom, relaxed, undid that and relaxed again, and kept any form that was over 0.04 eV lower with no O–O or metal–metal bond. A wider search can still find lower ones. A sputtered or ALD film isn't made so, and its structure may differ.", "known_errors": "Such a form is almost never the stable one, and many sites have none. Of about 2,100, 99% lay over the mean of the two neighbouring charges in HSE06, and a neutral H atom by 1.7 to 3.2 eV. In eight small radicals in r²SCAN, each element's largest principal values were on average within 3% of those of PySCF with all electrons. In another, whose spin lies in a p orbital of O, r²SCAN's isotropic part there was 50% too large, and HSE06's 4%. At a Zn with spin in its d shell, the core's term that is left out can exceed the isotropic coupling. In six defects' cells in r²SCAN, four k-points moved the largest isotropic coupling by at most 3%, though in three the gap closed, so a larger cell, which wasn't tried, might not hold the electron so. LAK's and HSE06's values are at r²SCAN's structure, and would differ at their own. No second code has repeated a film.", "lab_check": "Against the largest principal values at ten nuclei, of interstitial Zn in ZnSe, H in CaF₂, muonium in MgO and the radicals ZnH, GaO and InO, HSE06's median miss was 5%, with eight within 30%, which passes our bars of 15% and three quarters. r²SCAN's was 5%, and LAK's 6%. But the only Ga and In among them, in GaO and InO, were 46 and 68% too small in HSE06, 30 and 44% in r²SCAN, and 10 and 12% in LAK. We found no measured coupling of a vacancy, or in a film.", "series": "Hyperfine couplings: single H atoms in oxygen vacancies in amorphous Ga₂O₃", "cell": {"name": "cell 6, site 144", "atoms_with_no_defect": "Ga72 O108", "side_Å": 12.91, "film's_density_g/cm³": 5.26}, "charge": "0", "hydrogen_is": "H on metal", "metals_about_the_vacant_site_in_the_perfect_film": "Ga3", "about_this_form": ["A wider search in r²SCAN has since found a lower form at this site and charge."], "electrons": "one more than O²⁻, OH⁻, H⁻ and H₂ need", "spin's_spread": {"r²SCAN": 0.038, "LAK": 0.038, "HSE06": 0.035}, "atom_with_the_most_spin_in_its_sphere": {"r²SCAN": "Ga 8", "LAK": "Ga 8", "HSE06": "Ga 8"}, "nuclei,_which_are_any_H_and_the_atoms_with_the_most_spin_or_contact_density": [{"nucleus": "¹H of atom 179", "neighbours_(and_how_many_O_each_metal_has)": "Ga at 1.56 Å (2 O); nearest O at 2.41 and 2.59 Å", "spin_in_s,_p_and_d": {"r²SCAN": "0.081 0.000 0.000", "LAK": "0.077 0.000 0.000", "HSE06": "0.077 0.000 0.000"}, "isotropic_coupling_MHz": {"r²SCAN": 319, "LAK": 303, "HSE06": 299}, "principal_values_MHz": {"r²SCAN": [316, 319, 321], "LAK": [300, 304, 306], "HSE06": [296, 300, 302]}}, {"nucleus": "⁶⁹Ga of atom 8", "neighbours": "O at 1.78, 1.79 and 1.94 Å; nearest metal Ga at 2.70 Å", "from_the_defect_Å": 1.83, "in_the_perfect_film": "O at 1.78, 1.81, 1.84 and 1.96 Å; nearest metal Ga at 2.77 Å", "moved_from_there_Å": 0.06, "spin_in_s,_p_and_d": {"r²SCAN": "0.052 0.083 0.021", "LAK": "0.054 0.084 0.020", "HSE06": "0.055 0.089 0.022"}, "isotropic_coupling_MHz": {"r²SCAN": 980, "LAK": 1002, "HSE06": 1015}, "principal_values_MHz": {"r²SCAN": [917, 927, 1097], "LAK": [935, 943, 1128], "HSE06": [950, 958, 1138]}}, {"nucleus": "⁶⁹Ga of atom 17", "neighbours": "O at 1.83 and 1.91 Å; H at 1.56 Å; nearest metal Ga at 2.70 Å", "from_the_defect_Å": 1.12, "in_the_perfect_film": "O at 1.88, 1.91, 1.91, 1.96 and 2.00 Å; nearest metal Ga at 2.76 Å", "moved_from_there_Å": 0.9, "spin_in_s,_p_and_d": {"r²SCAN": "0.007 0.107 0.020", "LAK": "0.005 0.104 0.020", "HSE06": "0.007 0.115 0.020"}, "isotropic_coupling_MHz": {"r²SCAN": 76, "LAK": 33, "HSE06": 56}, "principal_values_MHz": {"r²SCAN": [1, -2, 229], "LAK": [-43, -47, 190], "HSE06": [-20, -24, 213]}}, {"nucleus": "¹⁷O of atom 113", "neighbours_(and_how_many_O_each_metal_has)": "Ga at 1.79 Å (3 O), Ga at 1.90 Å (5 O), Ga at 2.21 Å (5 O)", "from_the_defect_Å": 2.64, "in_the_perfect_film": "Ga at 1.81 Å (4 O), Ga at 1.89 Å (5 O), Ga at 2.19 Å (5 O)", "moved_from_there_Å": 0.27, "spin_in_s,_p_and_d": {"r²SCAN": "0.004 0.091 0.000", "LAK": "0.005 0.094 0.000", "HSE06": "0.004 0.084 0.000"}, "isotropic_coupling_MHz": {"r²SCAN": -36.6, "HSE06": -32.1}, "principal_values_MHz": {"r²SCAN": [-17.9, -18.8, -73.0], "LAK": [-21.6, -23.0, -74.8], "HSE06": [-14.6, -15.3, -66.3]}}, {"nucleus": "¹⁷O of atom 128", "neighbours_(and_how_many_O_each_metal_has)": "Ga at 1.78 Å (3 O), Ga at 1.92 Å (5 O), Ga at 1.94 Å (5 O)", "from_the_defect_Å": 3.02, "in_the_perfect_film": "Ga at 1.78 Å (4 O), Ga at 1.90 Å (5 O), Ga at 1.93 Å (5 O)", "moved_from_there_Å": 0.05, "spin_in_s,_p_and_d": {"r²SCAN": "0.005 0.070 0.000", "LAK": "0.006 0.074 0.000", "HSE06": "0.005 0.064 0.000"}, "isotropic_coupling_MHz": {"r²SCAN": -46.1, "LAK": -49.6, "HSE06": -43.0}, "principal_values_MHz": {"r²SCAN": [-31.6, -32.0, -74.7], "LAK": [-35.2, -35.8, -77.9], "HSE06": [-29.6, -29.7, -69.6]}}, {"nucleus": "⁶⁹Ga of atom 20", "neighbours": "O at 1.82, 1.86, 1.86 and 1.87 Å; nearest metal Ga at 3.11 Å", "from_the_defect_Å": 4.95, "in_the_perfect_film": "O at 1.82, 1.86, 1.87 and 1.88 Å; nearest metal Ga at 3.14 Å", "moved_from_there_Å": 0.05, "spin_in_s,_p_and_d": {"r²SCAN": "0.001 0.001 0.000", "LAK": "0.001 0.001 0.000", "HSE06": "0.001 0.001 0.000"}, "isotropic_coupling_MHz": {"r²SCAN": 13.3, "LAK": 11.6, "HSE06": 11.5}, "principal_values_MHz": {"r²SCAN": [12.7, 12.8, 14.4], "LAK": [10.9, 11.1, 12.7], "HSE06": [10.9, 11.0, 12.6]}}, {"nucleus": "⁶⁹Ga of atom 43", "neighbours": "O at 1.80, 1.82, 1.85 and 1.92 Å; nearest metal Ga at 2.93 Å", "from_the_defect_Å": 2.25, "in_the_perfect_film": "O at 1.79, 1.83, 1.89 and 1.91 Å; nearest metal Ga at 3.11 Å", "moved_from_there_Å": 0.22, "spin_in_s,_p_and_d": {"r²SCAN": "-0.001 -0.001 0.003", "LAK": "-0.001 -0.001 0.002", "HSE06": "-0.001 -0.001 0.003"}, "isotropic_coupling_MHz": {"r²SCAN": -24.4, "LAK": -26.2, "HSE06": -24.1}, "principal_values_MHz": {"r²SCAN": [-21.4, -25.7, -26.2], "LAK": [-23.1, -27.5, -27.9], "HSE06": [-21.0, -25.5, -25.9]}}], "ESR_pattern's_standard_deviation_mT": {"whole": {"r²SCAN": 40.1, "LAK": 40.8, "HSE06": 41.4}, "without_the_nucleus_that_adds_most": {"r²SCAN": 7.9, "LAK": 7.3, "HSE06": 7.4}}, "run_times": ["r²SCAN single point with spin, and hyperfine couplings, in VASP (180 atoms): 1,141 s on 16 vCPUs (Intel Xeon).", "LAK single point with spin, and hyperfine couplings, in VASP (180 atoms): 1,800 s on 16 vCPUs (AMD EPYC).", "HSE06 single point with spin, and hyperfine couplings, in VASP (180 atoms): 3,384 s on 32 vCPUs (Intel Xeon)."]}